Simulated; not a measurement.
{"formula": "MnTiO3", "space_group": "P-1", "property": "band gap", "method": {"name": "HSE06, without phonons or spin–orbit coupling", "program": "dft", "known_error": "In our tests on 44 magnetic insulators of 3d metals, HSE06 missed the measured gap, mostly an edge of absorption, by 0.7 eV on average, and was usually too wide."}, "notes": ["Whether the gap is direct is judged in the zone of the magnetic cell, which is twice as large as the crystal's primitive cell and folds its bands.", "Excitations within a partly filled d shell can absorb light far below this gap.", "The remaining notes are on the crystal's structure and ground state.", "r²SCAN+U can choose the wrong magnetic order, or give one to a crystal that really has none."], "caution": "The crystal's structure or ground state is in some doubt; see the notes after the results.", "values": {"band_gap_eV": 3.05, "gap_type": "indirect", "least_direct_gap_eV": 3.09, "sizes_of_the_largest_moments_within_atomic_spheres_μB": {"Mn": 4.12}}, "measured": ["Measured on MnTiO3 (R-3): ordered moment 4.6 μB (for Mn, neutron diffraction).", "Measured on TiMnO3 (R-3): ordered moment 4.55 μB (powder, for Mn, 4.2 K, neutron diffraction).", "Measured on TiMnO3 (R-3): ordered moment 4.529 μB (for Mn, 5 K, neutron powder diffraction)."], "structure": {"cell": {"a": 3.028, "b": 6.004, "c": 6.659, "alpha": 106.6, "beta": 90.33, "gamma": 104.31}, "sites": [["Mn", "2i", 0.1348, 0.2798, 0.3271], ["Ti", "2i", 0.3533, 0.7069, 0.1827], ["O", "2i", 0.0479, 0.0923, 0.8083], ["O", "2i", 0.282, 0.5692, 0.8673], ["O", "2i", 0.3491, 0.693, 0.4552]], "relaxed_in": "r²SCAN+U (U = 1.7 eV on Mn and 1.4 eV on Ti)", "starting_structure": "a calculated one from the Alexandria database"}, "ground_state": {"method": "r²SCAN+U", "program": "dft", "energy_above_hull_meV_per_atom": 61, "band_gap_eV": 2.15, "magnetic_order": "antiferromagnetic"}, "notes_on_the_results": {"notes": ["The remaining notes are on the crystal's structure and ground state.", "The crystal lies 61 meV per atom above another structure of this formula, a measured one (COD 9007384) in space group R-3."]}, "run_times": {"this_property": ["HSE06 single point with band energies (20 atoms, 36 k-points, bands at 8 k-points, spin-polarised): 71 s on 16 vCPUs (Intel Xeon)."]}}